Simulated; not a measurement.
{"property": "formation energy and charge levels of a defect in a 2D semiconductor or insulator", "host": "monolayer WSe₂ (2H) under 2% biaxial tension", "formula": "WSe2", "defect": "an adatom of Cl", "symbol": "Cl_ad", "series": ["Adatoms on monolayer WSe₂ under 2% biaxial tension, with what is put in changing", "Cl_ad in monolayer WSe₂, with the biaxial strain changing"], "method": "Plane-wave PAW DFT in our DFT code, on a free-standing monolayer that repeats only in its plane, with no symmetry and no vibrations. r²SCAN+rVV10 made 84 rough relaxations in a cell of 48 sites at one k-point, from different sites, remade bonds, random moves and net spins, and from the lowest neutral shapes among 120 relaxations in the learned potential PET-MAD and in another. r²SCAN+rVV10 relaxed the lowest few at each charge in the main cell of 108 sites at Γ, and HSE06, which has no dispersion here, relaxed the lowest few of those, and each charge's shape at the next. r²SCAN+rVV10 also tried HSE06's lowest. rev-vdW-DF2 relaxed only r²SCAN+rVV10's lowest, or failing that HSE06's. Each of these three functionals has its own lattice, which is strained and held. Forces were brought under 0.025 eV/Å. The charges from −2 to +2 were tried. The screened hybrid is a single point on HSE06's structure. It is r²SCAN with a share of exact exchange that follows the sheet's calculated screening, from 6% at short range to 100% at long range. Spin–orbit coupling is only in the values that name it, which are single points with any moment along the normal. Each listed charge's lowest state in the main cell was tested by our DFT code's search for lower electronic states. A charged cell is corrected to a lone defect by our own form of the dielectric-slab correction (after Komsa and others, Phys. Rev. X 4, 031044), with r²SCAN+rVV10's static polarisabilities and the far atoms' potentials.", "lab_check_and_known_error": "This kind missed its lab check for levels, sites and ionisation energies, and passed it for the type of doping. The levels were measured by tunnelling in Mo and W dichalcogenides on substrates, while these sheets are free, and are themselves uncertain by 0.1 to 0.35 eV. With spin–orbit shifts added, HSE06's one-electron levels missed 21 measured depths by 0.30 eV on average (14% of the gap, against a mark of 10%), mostly by being shallower, and ordered 87% of clearly different pairs rightly. Its charge transition levels missed 12 by 0.29 eV (15%), the screened hybrid's by 0.27 (14%), and both ordered only 55% rightly. HSE06 had the measured type of doping in 24 of 26 cases, and the site, shape or spin in 10 of 14, some of them measured on thicker crystals, and two hosts' ionisation energies missed by 3% on average. Before doubtful measurements were set aside those were 25 of 29, 10 of 15 and, for three hosts, 6%. No formation energy was checked against a measurement. In r²SCAN+rVV10, and mostly in Mo and W dichalcogenides, a cell about twice as large moved formation energies and levels by 0.02 eV on average (under 1% of the mean energy or gap), though a shallow carrier's can move by 0.2. In that functional VASP repeated 49 formation energies to 0.02 eV on average (0.7% of their mean size), and 99 levels to under 0.01 eV (0.3% of the gap). In 59 cases from across this kind, a search with three times the starts found an HSE06 state that was over 0.1 eV lower (4% of a typical gap) at 10 of 195 charges, by up to 0.85 eV, though at none in a Mo or W dichalcogenide.", "definitions": "A defect counts as named while its guests stay near their sites and no other atom leaves its own by most of a bond. Other defects of the same atoms, such as swaps, weren't searched in full. Charge transition levels are thermodynamic, between the lowest shapes and spins found at each charge, and include the weakly screened energy of charging a sheet in vacuum. Of the band gaps, only the screened hybrid's and G₀W₀'s have that energy too, so a level just beyond another method's edge (a negative depth) can be inside a free sheet's gap. The screened hybrid's depths can be a few tenths of an eV too large, as its gap is mostly wider than G₀W₀'s and lacks spin–orbit coupling. A substrate or a dielectric would narrow the gap, and make donors and acceptors shallower. A carrier spreads over the cell if its mean weight on the outer half of the atoms is over 60% of that on all. A charge that is only such a carrier isn't counted, and a method that doesn't hold a charge has no value for its levels. A defect that is positive at mid-gap acts as a donor, and one that is negative as an acceptor, while a neutral one may still be a deep trap. There two charges are given where a level lies within 0.1 eV, and a neutral defect's spread carrier counts as given up. The screening length is 2π times the in-plane polarisability. One-electron levels are Kohn–Sham eigenvalues above that method's valence band, aligned by the far atoms with no charge correction. They're among the ten bands on either side of the last filled one, less those that spread over the cell. Without spin or spin–orbit coupling each holds two electrons. HSE06's solid reservoirs have r²SCAN+rVV10's cells, which are scaled to its own minimum unless they hold layers, chains or molecules. In a limit that is rich in one of the host's elements, the monolayer sets the other's, and no further compound is considered. A method in which the monolayer is unstable against its elements has no such limits. Heights count from the bent sheet, and nearest atoms are in Å from the defect's middle, with z along the normal. Moments are Hirshfeld's. A small v is a vacancy.", "notes": ["At the charge +2, r²SCAN+rVV10 didn't hold a further hole at the defect.", "At the charge -2, r²SCAN+rVV10 didn't hold a further electron at the defect.", "In HSE06 the charge +1 is stable over less than 0.15 eV, which is within the method's error."], "host_values": {"lattice_constants_Å": {"HSE06": [3.353], "r²SCAN+rVV10": [3.365], "rev-vdW-DF2": [3.37]}, "bonds_in_HSE06_Å": {"W–Se": [2.54]}, "band_gap_eV": {"HSE06": 1.79, "screened hybrid": 2.29, "r²SCAN+rVV10": 1.46, "rev-vdW-DF2": 1.37, "r²SCAN+rVV10 with spin–orbit coupling": 1.17}, "valence_band_from_the_vacuum_eV": {"HSE06": -5.56, "screened hybrid": -5.84, "r²SCAN+rVV10": -5.44, "rev-vdW-DF2": -5.41, "r²SCAN+rVV10 with spin–orbit coupling": -5.17}, "static_screening_length_in_r²SCAN+rVV10_Å": 45.5, "formation_energy_eV_per_formula_unit": {"HSE06": -1.91, "r²SCAN+rVV10": -1.59, "rev-vdW-DF2": -1.45}}, "formation_energy_when_neutral_eV": {"from Cl₂ gas": {"HSE06": 0.61, "r²SCAN+rVV10": 0.31, "rev-vdW-DF2": 0.27}}, "energy_released_as_the_free_neutral_atom_joins_the_sheet_eV": {"HSE06": 0.7, "r²SCAN+rVV10": 1.0, "rev-vdW-DF2": 1.14}, "charge_with_the_Fermi_level_at_mid_gap": {"HSE06": "0 or -1", "screened hybrid": "0 or -1", "r²SCAN+rVV10": "0 or -1", "rev-vdW-DF2": "-1"}, "charges_stable_within_the_gap": {"HSE06": [1, 0, -1], "screened hybrid": [1, 0, -1]}, "charge_transition_levels": [{"transition": "(+1/0)", "from_the_vacuum_eV": {"HSE06": -5.51, "screened hybrid": -5.58, "r²SCAN+rVV10": -5.55, "rev-vdW-DF2": -5.6, "r²SCAN+rVV10 with spin–orbit coupling": -5.54}, "above_the_valence_band_eV": {"HSE06": 0.05, "screened hybrid": 0.26, "r²SCAN+rVV10": -0.11, "rev-vdW-DF2": -0.19, "r²SCAN+rVV10 with spin–orbit coupling": -0.37}, "below_the_conduction_band_eV": {"HSE06": 1.75, "screened hybrid": 2.03, "r²SCAN+rVV10": 1.57, "rev-vdW-DF2": 1.56, "r²SCAN+rVV10 with spin–orbit coupling": 1.54}}, {"transition": "(0/-1)", "from_the_vacuum_eV": {"HSE06": -4.69, "screened hybrid": -4.72, "r²SCAN+rVV10": -4.74, "rev-vdW-DF2": -4.83, "r²SCAN+rVV10 with spin–orbit coupling": -4.73}, "above_the_valence_band_eV": {"HSE06": 0.87, "screened hybrid": 1.12, "r²SCAN+rVV10": 0.7, "rev-vdW-DF2": 0.57, "r²SCAN+rVV10 with spin–orbit coupling": 0.44}, "below_the_conduction_band_eV": {"HSE06": 0.92, "screened hybrid": 1.17, "r²SCAN+rVV10": 0.75, "rev-vdW-DF2": 0.79, "r²SCAN+rVV10 with spin–orbit coupling": 0.73}}], "agreement_of_the_methods": "HSE06, r²SCAN+rVV10 and rev-vdW-DF2 agree on the sign of the formation energy from the elements, and span 0.34 eV, or 56% of the largest. HSE06, screened hybrid, r²SCAN+rVV10 and rev-vdW-DF2 agree on its charge at mid-gap, though a level lies close to there. From the vacuum, the 4 functionals' (+1/0) levels span 0.09 eV, or 5% of HSE06's gap. From the vacuum, the 4 functionals' (0/-1) levels span 0.14 eV, or 8% of HSE06's gap.", "states": [{"charge": 1, "method": "HSE06", "net_spin_μB": 0, "structure": "One Cl lies 1.96 Å beyond the sheet's outer plane of atoms, in line with a site of Se along the normal, with 1 Se at 2.17 Å.", "Bader_charges_e": ["Cl -0.29"], "one_electron_levels_in_the_gap_eV": {"HSE06": ["1.20: empty, 42% on Se, 31% on W, 27% on Cl"], "r²SCAN+rVV10 with spin–orbit coupling": ["0.46 (×2): empty"]}, "charge_correction_eV": 0.73, "nearest_atoms": ["Cl 0.00 0.00 3.61", "Se 0.00 0.00 1.43", "Se -1.70 2.94 1.66", "Se 1.70 -2.94 1.66", "Se 3.40 0.00 1.66", "Se 1.70 2.94 1.66", "Se -3.40 0.00 1.66", "Se -1.70 -2.94 1.66"]}, {"charge": 0, "method": "HSE06", "net_spin_μB": 1, "structure": "One Cl lies 2.50 Å beyond the sheet's outer plane of atoms, leaning from its nearest atom, with 1 Se at 2.57 Å.", "largest_moments_μB": ["Cl 0.50", "Se 0.20", "W 0.07"], "Bader_charges_e": ["Cl -0.39"], "one_electron_levels_in_the_gap_eV": {"HSE06": ["0.99: down, empty, 43% on Cl, 32% on Se, 25% on W"], "r²SCAN+rVV10 with spin–orbit coupling": ["0.32: empty"]}, "nearest_atoms": ["Cl 0.00 0.00 4.14", "Se -0.32 0.17 1.59", "Se 3.04 0.17 1.65", "Se 1.36 -2.74 1.65", "Se 1.35 3.08 1.65", "Se -2.01 -2.74 1.65"]}, {"charge": -1, "method": "HSE06", "net_spin_μB": 0, "structure": "One Cl lies 2.47 Å beyond the sheet's outer plane of atoms, in a hollow, with 3 Se at 3.12 Å. No covalent bond's length joins the Cl to the sheet.", "Bader_charges_e": ["Cl -0.76"], "one_electron_levels_in_the_gap_eV": {"HSE06": ["0.07 (×2): filled, 82% on Cl, 11% on Se, 8% on W", "0.29: filled, 49% on Cl, 29% on W, 22% on Se"], "r²SCAN+rVV10 with spin–orbit coupling": ["0.06 (×2): filled", "0.17 (×2): filled"]}, "charge_correction_eV": 0.95, "nearest_atoms": ["Cl 0.00 0.00 4.12", "Se 1.67 0.97 1.67", "Se 0.00 -1.93 1.67", "Se -1.68 0.97 1.66", "W 1.66 -0.96 0.02", "W -1.67 -0.96 0.01", "W 0.00 1.93 0.02", "Se 3.34 -1.93 1.65", "Se 0.00 3.87 1.65", "Se -3.35 -1.93 1.65"], "next_states_found": [{"higher_by_eV": {"HSE06": 0.13}, "net_spin_μB": 0, "structure": "One Cl lies 2.62 Å beyond the sheet's outer plane of atoms, in line with a site of W along the normal, with 3 Se at 3.23 Å. No covalent bond's length joins the Cl to the sheet."}]}], "run_times": ["r²SCAN+rVV10 single point in our DFT code (48 atoms): 22 s on 4 vCPUs (AMD EPYC).", "r²SCAN+rVV10 rough relaxations of the search, up to eight in turn, in our DFT code, 18 runs (49 atoms): 70 to 7,193 s each on 4 vCPUs (AMD EPYC 9755).", "relaxations with a learned potential, and not DFT (49 atoms): 3 s on one shared H100.", "relaxations with the learned potential PET-MAD, and not DFT (49 atoms): 91 s on 16 vCPUs (AMD EPYC).", "r²SCAN+rVV10 single point in our DFT code, 5 runs (108 to 109 atoms): 34 to 226 s each on 16 vCPUs (AMD EPYC, Intel Xeon 6975P-C).", "r²SCAN+rVV10 relaxation in our DFT code, 9 runs (109 atoms): 107 to 9,138 s each on 16 vCPUs (AMD EPYC 9755, Intel Xeon 6975P-C).", "HSE06 single point in our DFT code (108 atoms): 14 s on one H200.", "HSE06 relaxation in our DFT code, 9 runs (109 atoms): 13 to 33 s each on one H100.", "HSE06 search for a lower electronic state in our DFT code, 3 runs (109 atoms): 35 to 59 s each on one H100.", "r²SCAN+rVV10 search for a lower electronic state in our DFT code, 3 runs (109 atoms): 344 to 645 s each on 16 vCPUs (Intel Xeon 6975P-C).", "screened hybrid single point in our DFT code (108 atoms): 32 s on one H200.", "screened hybrid single point with a search for a lower electronic state in our DFT code, 3 runs (109 atoms): 44 to 90 s each on one H100.", "rev-vdW-DF2 single point in our DFT code (108 atoms): 33 s on 16 vCPUs (AMD EPYC).", "rev-vdW-DF2 relaxation with a search for a lower electronic state in our DFT code, 3 runs (109 atoms): 112 to 358 s each on 16 vCPUs (Intel Xeon 6975P-C).", "r²SCAN+rVV10 spin–orbit single point in our DFT code (108 atoms): 16 s on one H200.", "r²SCAN+rVV10 spin–orbit single point with a search for a lower electronic state in our DFT code, 3 runs (109 atoms): 22 to 35 s each on one H100."]}